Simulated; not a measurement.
{"material": "AlN with Zn on 25% of the cation sites and Mo on 8.33% of the cation sites, stress-free", "series": ["AlN with 3n Zn on cation sites and n Mo on cation sites, in a cell of 48 formula units, stress-free: the number n changes"], "method": "Plane-wave PAW DFT in our DFT code, with static nuclei, in a neutral periodic cell of 48 formula units, Al32Zn12Mo4N48. Structures were searched with the learned potential PET-MAD, which also proposed the steps, and relaxed on r²SCAN+rVV10's forces at the k-point (¼, ¼, ¼). Values in r²SCAN, PBEsol and LDA are each relaxed again in that functional, on its own lattice, and HSE06's are single points on the r²SCAN+rVV10 structures. Energies, gaps and charges are taken on four k-points that include Γ, after a search for lower electronic states, which also tries spin in the main method, and in the others if the gap is narrow. A gap is between the last filled and the first empty level there, a defect's included. The smooth cutoff is centred at 570 eV, or 510 eV in HSE06. The cell's size and c/a are free, and it keeps its hexagonal shape. The cations are in one fixed quasi-random arrangement. Coordinations are Hoppe's effective ones, with their weighted bond lengths. The dopants' and vacancies' sites aren't searched again in the reversed state, so it can differ in energy. Uniform reversal is a climbing elastic band on which the columns of atoms along c are held in step. The atoms are otherwise free. A barrier is its top over the starting state. That top wasn't tested for a second unstable direction, so a lower way may lie beside it. The polarisation is half the charge that a reversal moves along c, by Berry phases. Those phases, and the images' and the reversed state's energies, are at (¼, ¼, ¼). The steepest slope is the field along c at which the band's own path would run downhill throughout. Nothing is relaxed in a field, so it only estimates the intrinsic coercive field. Real films switch by nuclei and moving walls, at lower fields. The free path holds no atoms, and its barrier depends on the cell's size. It was searched with PET-MAD, on which its way between the saddles rests. The other methods have only the saddle that is highest in the main one.", "known_errors": ["The checks against measurements give mean differences, for r²SCAN+rVV10 unless another method is named. Our marks were set beforehand. A value's is in brackets, and changes between compositions or stresses have to be within 50% of their size, with 80% going the right way.", "The polarisation, against the remanent one of AlScN, AlBN, AlYN, AlGdN, GaScN and ZnMgO films: 7% off on 15 values (mark 10%); the changes are 37% off; 6 of 6 go the right way. This met our marks.", "The steepest slope of a uniform reversal's energy against its polarisation, in stress-free cells, against alloy films' coercive fields: 4.0 times as large on 9 values (mark 50%). This missed our marks. In clamped AlScN it's 6 times. Films switch by nuclei and moving walls.", "That slope's relative changes, against those of coercive fields: the changes are 39% off; 12 of 14 go the right way. This met our marks.", "Barriers have no measured values. Other dopants weren't checked, nor the effects of vacancies.", "VASP's r²SCAN+rVV10 differs by 1% on 6 barriers (of 228 meV per formula unit on average).", "In undoped crystals, on 24 barriers (of 409 meV per formula unit on average), the differences from the RPA are 3% for r²SCAN+rVV10, 4% for r²SCAN, 8% for PBEsol, 4% for LDA and 2% for HSE06.", "The free path is searched twice, the second time harder, and the lower sound one is kept. ", "Our DFT code warns that the Berry phases' mesh is coarse, but 2×2×4 k-points changed 7 polarisations by 0.2% at most.", "Another quasi-random arrangement of the dopants changed 12 uniform barriers by 4% on average, and 19 meV per formula unit at most."], "doubts": ["Some of these results are doubtful; see the notes after them."], "starting_state": {"r²SCAN+rVV10": {"a_A": 3.169, "c_A": 5.074, "c_over_a": 1.601, "mean_u": 0.3791, "least_and_most_buckling_of_a_column_A": [0.46, 0.71], "volume_per_cation_site_A3": 22.07, "by_element": {"Al": {"coordination": 3.9, "bond_A": 1.886, "bader_charge_e": 2.5}, "Mo": {"coordination": 3.8, "bond_A": 1.867, "bader_charge_e": 2.24}, "Zn": {"coordination": 3.7, "bond_A": 2.006, "bader_charge_e": 1.11}, "N": {"coordination": 3.7, "bond_A": 1.908, "bader_charge_e": -2.13}}}, "gap_eV": {"r²SCAN+rVV10": 0.04, "HSE06": 0.63}}, "uniform_reversal": {"by the layered hexagonal structure": {"motion": "Each buckled layer flattens, and buckles the other way.", "barrier_meV_per_formula_unit": {"r²SCAN+rVV10": 198.4, "r²SCAN": 209.6, "PBEsol": 168.9, "LDA": 165.0, "HSE06": 208.4}, "no_polarisation": {"r²SCAN+rVV10": "The gap falls under 0.15 eV on this route.", "r²SCAN": "The gap falls under 0.15 eV on this route.", "PBEsol": "The gap falls under 0.15 eV on this route.", "LDA": "The gap falls under 0.15 eV on this route."}, "reversed_state's_energy_meV_per_formula_unit": {"r²SCAN+rVV10": 20.7, "r²SCAN": 20.8, "PBEsol": 19.0, "LDA": 18.8}, "r²SCAN+rVV10": {"images": {"energy_meV_per_formula_unit": [0.0, 14.1, 52.4, 101.4, 150.9, 187.9, 199.7, 189.1, 154.8, 107.9, 62.3, 31.8, 20.7], "largest_force_left_eV_per_A": 0.07}}, "top": {"r²SCAN+rVV10": {"a_A": 3.334, "c_A": 4.318, "c_over_a": 1.295, "mean_u": 0.5031, "least_and_most_buckling_of_a_column_A": [-0.02, -0.01], "volume_per_cation_site_A3": 20.78, "by_element": {"Al": {"coordination": 4.3, "bond_A": 1.935, "bader_charge_e": 2.52}, "Mo": {"coordination": 4.1, "bond_A": 1.932, "bader_charge_e": 2.19}, "Zn": {"coordination": 4.5, "bond_A": 2.055, "bader_charge_e": 1.17}, "N": {"coordination": 4.2, "bond_A": 1.958, "bader_charge_e": -2.15}}}, "gap_eV": {"r²SCAN+rVV10": 0.0, "HSE06": 0.38}}}}, "lowest_free_path_found": {"search": "PET-MAD relaxed 10 paths, towards 1 reversed state. The one that was kept, by its r²SCAN+rVV10 top, began as the route by the layered hexagonal structure, taken by single columns. It has 19 high summits in PET-MAD, of which r²SCAN+rVV10 refined 2.", "barrier_meV_per_formula_unit": {"r²SCAN+rVV10": 89.5, "r²SCAN": 85.6, "PBEsol": 84.5, "LDA": 89.0, "HSE06": 83.8}, "r²SCAN+rVV10": {"barrier_eV_per_cell": 4.3, "barrier_over_the_lowest_uniform_one": 0.45, "columns_at_the_top": {"under a fifth of the way": 13, "on their way": 2, "over four fifths of the way": 9}}, "top": {"r²SCAN+rVV10": {"a_A": 3.182, "c_A": 5.128, "c_over_a": 1.612, "mean_u": 0.4826, "least_and_most_buckling_of_a_column_A": [-0.72, 0.7], "volume_per_cation_site_A3": 22.48, "by_element": {"Al": {"coordination": 3.8, "bond_A": 1.885, "bader_charge_e": 2.5}, "Mo": {"coordination": 3.8, "bond_A": 1.862, "bader_charge_e": 2.22}, "Zn": {"coordination": 3.5, "bond_A": 1.995, "bader_charge_e": 1.11}, "N": {"coordination": 3.7, "bond_A": 1.904, "bader_charge_e": -2.13}}}, "gap_eV": {"r²SCAN+rVV10": 0.14, "HSE06": 0.74}}}, "changes": {"from": "AlN, stress-free", "the barrier to uniform reversal by the layered hexagonal structure, in meV per formula unit": {"r²SCAN+rVV10": -27.8, "r²SCAN": -25.2, "PBEsol": -25.6, "LDA": -29.1, "HSE06": -15.2, "methods_agree_on_the_sign": "yes"}, "the barrier on the lowest free path found, in meV per formula unit": {"r²SCAN+rVV10": -5.5, "r²SCAN": -5.8, "PBEsol": -8.0, "LDA": -7.0, "HSE06": -8.2, "methods_agree_on_the_sign": "yes"}}, "r²SCAN+rVV10_structure_at_the_top_by_the_layered_hexagonal_structure": {"cell_A": [[10.001, 0.0, 0.0], [0.0, 11.548, 0.0], [0.0, 0.0, 8.635]], "fractional_positions": {"Al": "0.0011 0.0041 0.9676; 0.1614 0.2483 0.9644; 0.9954 0.1634 0.2183; 0.0000 0.0040 0.4710; 0.1622 0.2468 0.4751; 0.9920 0.1645 0.7196; 0.1620 0.4139 0.7181; 0.9995 0.6754 0.2102; 0.1658 0.9199 0.2167; 0.9959 0.5002 0.4826; 0.9958 0.6669 0.7297; 0.1555 0.9141 0.7218; 0.3343 0.1645 0.2140; 0.5021 0.4129 0.2205; 0.4990 0.2500 0.4572; 0.3342 0.5010 0.9649; 0.5019 0.7419 0.9710; 0.4983 0.9187 0.2425; 0.5060 0.7452 0.4632; 0.5080 0.9139 0.6937; 0.8335 0.2523 0.9726; 0.6679 0.1678 0.2325; 0.6705 0.0020 0.4659; 0.8346 0.2546 0.4635; 0.6757 0.1637 0.7041; 0.8341 0.4139 0.7211; 0.6669 0.5014 0.9947; 0.8382 0.9162 0.2401; 0.6708 0.5020 0.4429; 0.8334 0.7431 0.4681; 0.6679 0.6724 0.7213; 0.8353 0.9137 0.6990", "Mo": "0.1659 0.4168 0.2221; 0.3381 0.1582 0.7246; 0.5067 0.4133 0.7172; 0.6691 0.9987 0.9725", "Zn": "0.9942 0.4972 0.9558; 0.1686 0.7497 0.9696; 0.1629 0.7494 0.4692; 0.3350 0.9953 0.9786; 0.5007 0.2538 0.9846; 0.3290 0.0000 0.4609; 0.3322 0.6759 0.2200; 0.3336 0.5064 0.4748; 0.3338 0.6763 0.7160; 0.8386 0.4166 0.2128; 0.8278 0.7469 0.9726; 0.6704 0.6741 0.2123", "N": "0.9990 0.0018 0.2178; 0.1636 0.2449 0.2215; 0.9974 0.1682 0.4703; 0.1578 0.4085 0.4721; 0.9908 0.0030 0.7244; 0.1605 0.2450 0.7210; 0.9974 0.1695 0.9710; 0.1728 0.4095 0.9712; 0.0148 0.5072 0.2318; 0.1574 0.7601 0.2176; 0.9927 0.6587 0.4696; 0.1567 0.9242 0.4835; 0.0014 0.4971 0.7116; 0.1537 0.7527 0.7242; 0.9966 0.6641 0.9739; 0.1596 0.9245 0.9586; 0.3354 0.0017 0.2203; 0.5012 0.2457 0.2314; 0.3312 0.1803 0.4727; 0.5095 0.4118 0.4675; 0.3413 0.0004 0.7206; 0.5079 0.2426 0.7121; 0.3257 0.1742 0.9693; 0.5011 0.4238 0.9745; 0.3311 0.4864 0.2128; 0.5036 0.7628 0.2144; 0.3414 0.6724 0.4709; 0.5133 0.9156 0.4707; 0.3347 0.4806 0.7300; 0.5094 0.7597 0.7235; 0.3411 0.6599 0.9681; 0.5155 0.9124 0.9675; 0.6681 0.0030 0.2225; 0.8322 0.2419 0.2206; 0.6675 0.1667 0.4713; 0.8307 0.4166 0.4837; 0.6705 0.0012 0.7183; 0.8321 0.2474 0.7191; 0.6719 0.1627 0.9679; 0.8199 0.4114 0.9534; 0.6611 0.4966 0.2207; 0.8407 0.7584 0.2383; 0.6668 0.6606 0.4877; 0.8338 0.9235 0.4695; 0.6616 0.4968 0.7189; 0.8349 0.7540 0.7053; 0.6613 0.6575 0.9498; 0.8317 0.9253 0.9726"}}, "notes_on_the_results": {"doubts": ["In the wurtzite phase our DFT code warned of no_initial_moments.", "In r²SCAN+rVV10 the wurtzite phase has almost no gap, for which these k-points are few.", "In images of the route by the layered hexagonal structure, our DFT code warned of changed_order.", "The search for electronic states lowered the top of the route by the layered hexagonal structure by 0.13 eV a cell in r²SCAN+rVV10, 0.13 eV a cell in r²SCAN, 0.04 eV a cell in PBEsol and 0.48 eV a cell in HSE06. The lower energy is used, but the atoms weren't relaxed again in that state.", "In r²SCAN+rVV10 the top of the route by the layered hexagonal structure has almost no gap, for which these k-points are few.", "In r²SCAN+rVV10 the free path's top has almost no gap, for which these k-points are few."]}, "run_times": ["one route's r²SCAN+rVV10 relaxations and elastic bands in our DFT code, with starts and steps from PET-MAD (96 atoms): 1,068 s on 8 vCPUs (AMD EPYC 9755).", "a search for paths with PET-MAD, and its r²SCAN+rVV10 saddles in our DFT code, 2 runs (96 atoms): 3,219 to 7,115 s each on 16 vCPUs (AMD EPYC 9755).", "r²SCAN+rVV10 single points in our DFT code, with a search for lower electronic states and Bader charges (96 atoms): 1,749 s on 8 vCPUs (AMD EPYC 9755).", "the phases, bands and saddle relaxed again in r²SCAN, in our DFT code, with steps from PET-MAD (96 atoms): 740 s on 8 vCPUs (AMD EPYC 9755).", "r²SCAN single points in our DFT code, with a search for lower electronic states (96 atoms): 2,007 s on 8 vCPUs (AMD EPYC 9755).", "the phases, bands and saddle relaxed again in PBEsol, in our DFT code, with steps from PET-MAD (96 atoms): 566 s on 8 vCPUs (AMD EPYC 9755).", "PBEsol single points in our DFT code, with a search for lower electronic states (96 atoms): 989 s on 8 vCPUs (AMD EPYC 9755).", "the phases, bands and saddle relaxed again in LDA, in our DFT code, with steps from PET-MAD (96 atoms): 528 s on 8 vCPUs (AMD EPYC 9755).", "LDA single points in our DFT code, with a search for lower electronic states (96 atoms): 890 s on 8 vCPUs (AMD EPYC 9755).", "HSE06 single points in our DFT code, with a search for lower electronic states (96 atoms): 304 s on one H100.", "r²SCAN+rVV10 single points in our DFT code, with a search for lower electronic states and Berry phases (96 atoms): 3,626 s on 8 vCPUs (AMD EPYC 9755).", "r²SCAN single points in our DFT code, with a search for lower electronic states and Berry phases (96 atoms): 6,473 s on 8 vCPUs (AMD EPYC 9755).", "PBEsol single points in our DFT code, with a search for lower electronic states and Berry phases (96 atoms): 1,347 s on 8 vCPUs (AMD EPYC 9755).", "LDA single points in our DFT code, with a search for lower electronic states and Berry phases (96 atoms): 1,076 s on 8 vCPUs (AMD EPYC 9755)."]}